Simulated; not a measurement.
{"formula": "Cu2HgGeS4", "space_group": "Pmn2_1", "property": "Raman spectrum", "method": {"name": "harmonic modes at Γ, from force constants, Born charges and Raman tensors by perturbation theory in r²SCAN, with Placzek's formula for a powder's areas at 532 nm and 300 K, off resonance", "program": "The DFT code, with our own scripts for the modes, their symmetries and their areas", "known_error": "In our tests on 40 insulators, half of 110 measured Raman lines were met within 1.4%, and nine in ten within 7%."}, "notes": ["Strongest means of largest area. Widths aren't calculated, and a narrow line may stand taller.", "Only a few kinds of bond are examined in naming a mode's motion, so it may also stretch others.", "Copper's filled 3d levels lie too high in r²SCAN, which often makes the gap far too narrow, so the electrons' response may be several times too large.", "Stability away from Γ wasn't calculated.", "The values leave out spin–orbit coupling.", "The remaining notes are on the crystal's structure and ground state.", "r²SCAN puts Cu's and Ag's filled d levels too high, so such a compound's gap is typically 0.6 to 1.1 eV too narrow, and can close."], "caution": "Some of these results are doubtful; see the notes after them.", "structure": {"cell": {"a": 7.704, "b": 6.544, "c": 6.316}, "sites": [["Cu", "4b", 0.2495, 0.1698, 0], ["Hg", "2a", 0, 0.3448, 0.4947], ["Ge", "2a", 0, 0.6776, 0.0033], ["S", "2a", 0, 0.3432, 0.091], ["S", "2a", 0, 0.7088, 0.6479], ["S", "4b", 0.2297, 0.8446, 0.1382]], "relaxed_in": "r²SCAN", "starting_structure": "a calculated one from the Materials Project"}, "values": {"lines_allowed_by_symmetry": 45, "strongest_line_cm-1": null, "strongest_line_percent_of_area": null, "strongest_line_efficiency_1e-9_per_cm_per_sr": null, "total_efficiency_1e-9_per_cm_per_sr": null, "lines": [{"frequency_cm-1": 33, "symmetry": "A2", "area_percent_of_strongest": null, "kinetic_energy_and_motion": "Hg 86%"}, {"frequency_cm-1": 40, "symmetry": "A1", "area_percent_of_strongest": null, "kinetic_energy_and_motion": "Hg 89%"}, {"frequency_cm-1": 43, "symmetry": "B1", "area_percent_of_strongest": null, "kinetic_energy_and_motion": "Hg 50%, Cu 35%"}, {"frequency_cm-1": 48, "symmetry": "B2", "area_percent_of_strongest": null, "kinetic_energy_and_motion": "Hg 88%"}, {"frequency_cm-1": 56, "symmetry": "A2", "area_percent_of_strongest": null, "kinetic_energy_and_motion": "Cu 77%, S 23%"}, {"frequency_cm-1": 60, "symmetry": "B2", "area_percent_of_strongest": null, "kinetic_energy_and_motion": "Hg 55%, Cu 18%, Ge 16%"}, {"frequency_cm-1": 61, "symmetry": "A1", "area_percent_of_strongest": null, "kinetic_energy_and_motion": "Hg 50%, Cu 33%"}, {"frequency_cm-1": 77, "symmetry": "B1", "area_percent_of_strongest": null, "kinetic_energy_and_motion": "Cu 85%"}, {"frequency_cm-1": 81, "symmetry": "A2", "area_percent_of_strongest": null, "kinetic_energy_and_motion": "Cu 85%"}, {"frequency_cm-1": 82, "symmetry": "A1", "area_percent_of_strongest": null, "kinetic_energy_and_motion": "Cu 46%, Ge 28%, S 18%"}, {"frequency_cm-1": 94, "symmetry": "A2", "area_percent_of_strongest": null, "kinetic_energy_and_motion": "Cu 76%"}, {"frequency_cm-1": 98, "symmetry": "B2", "area_percent_of_strongest": null, "kinetic_energy_and_motion": "Cu 56%, Ge 25%, S 17%"}, {"frequency_cm-1": 107, "symmetry": "A1", "area_percent_of_strongest": null, "kinetic_energy_and_motion": "Cu 70%, Ge 20%"}, {"frequency_cm-1": 108, "symmetry": "B1", "area_percent_of_strongest": null, "kinetic_energy_and_motion": "Cu 72%, Ge 18%"}, {"frequency_cm-1": 125, "symmetry": "B2", "area_percent_of_strongest": null, "kinetic_energy_and_motion": "Cu 89%"}, {"frequency_cm-1": 136, "symmetry": "B1", "area_percent_of_strongest": null, "kinetic_energy_and_motion": "Cu 47%, Ge 25%, S 18%"}, {"frequency_cm-1": 136, "symmetry": "A2", "area_percent_of_strongest": null, "kinetic_energy_and_motion": "Ge 46%, S 26%, Cu 17%"}, {"frequency_cm-1": 141, "symmetry": "B2", "area_percent_of_strongest": null, "kinetic_energy_and_motion": "Cu 56%, Ge 27%, S 17%"}, {"frequency_cm-1": 151, "symmetry": "A1", "area_percent_of_strongest": null, "kinetic_energy_and_motion": "Cu 46%, Ge 35%, S 16%"}, {"frequency_cm-1": 157, "symmetry": "A1", "area_percent_of_strongest": null, "kinetic_energy_and_motion": "Cu 58%, Ge 25%"}, {"frequency_cm-1": 165, "symmetry": "B2", "area_percent_of_strongest": null, "kinetic_energy_and_motion": "Ge 41%, Cu 38%, S 18%"}, {"frequency_cm-1": 226, "symmetry": "A1", "area_percent_of_strongest": null, "kinetic_energy_and_motion": "S 88%"}, {"frequency_cm-1": 232, "symmetry": "A2", "area_percent_of_strongest": null, "kinetic_energy_and_motion": "S 92%"}, {"frequency_cm-1": 234, "symmetry": "A2", "area_percent_of_strongest": null, "kinetic_energy_and_motion": "S 78%, Cu 21%; stretches Cu–S"}, {"frequency_cm-1": 240, "symmetry": "B1", "area_percent_of_strongest": null, "kinetic_energy_and_motion": "S 81%; stretches Cu–S"}, {"frequency_cm-1": 244, "symmetry": "B2", "area_percent_of_strongest": null, "kinetic_energy_and_motion": "S 91%"}, {"frequency_cm-1": 251, "symmetry": "A1", "area_percent_of_strongest": null, "kinetic_energy_and_motion": "S 79%"}, {"frequency_cm-1": 251, "symmetry": "B2", "area_percent_of_strongest": null, "kinetic_energy_and_motion": "S 82%"}, {"frequency_cm-1": 252, "symmetry": "B1", "area_percent_of_strongest": null, "kinetic_energy_and_motion": "S 81%, Cu 15%; stretches Cu–S"}, {"frequency_cm-1": 270, "symmetry": "B2", "area_percent_of_strongest": null, "kinetic_energy_and_motion": "S 93%"}, {"frequency_cm-1": 271, "symmetry": "A1", "area_percent_of_strongest": null, "kinetic_energy_and_motion": "S 97%"}, {"frequency_cm-1": 273, "symmetry": "B1", "area_percent_of_strongest": null, "kinetic_energy_and_motion": "S 95%; stretches Cu–S"}, {"frequency_cm-1": 275, "symmetry": "A2", "area_percent_of_strongest": null, "kinetic_energy_and_motion": "S 86%; stretches Cu–S"}, {"frequency_cm-1": 287, "symmetry": "A1", "area_percent_of_strongest": null, "kinetic_energy_and_motion": "S 89%; stretches Cu–S"}, {"frequency_cm-1": 288, "symmetry": "B1", "area_percent_of_strongest": null, "kinetic_energy_and_motion": "S 90%; stretches Cu–S"}, {"frequency_cm-1": 288, "symmetry": "B2", "area_percent_of_strongest": null, "kinetic_energy_and_motion": "S 93%; stretches Cu–S"}, {"frequency_cm-1": 292, "symmetry": "A2", "area_percent_of_strongest": null, "kinetic_energy_and_motion": "S 93%; stretches Cu–S"}, {"frequency_cm-1": 331, "symmetry": "B2", "area_percent_of_strongest": null, "kinetic_energy_and_motion": "S 97%; stretches Ge–S"}, {"frequency_cm-1": 331, "symmetry": "A1", "area_percent_of_strongest": null, "kinetic_energy_and_motion": "S 97%; stretches Ge–S"}, {"frequency_cm-1": 359, "symmetry": "B1", "area_percent_of_strongest": null, "kinetic_energy_and_motion": "S 74%, Ge 26%; stretches Ge–S"}, {"frequency_cm-1": 359, "symmetry": "B2", "area_percent_of_strongest": null, "kinetic_energy_and_motion": "S 73%, Ge 27%; stretches Ge–S"}, {"frequency_cm-1": 359, "symmetry": "A1", "area_percent_of_strongest": null, "kinetic_energy_and_motion": "S 75%, Ge 25%; stretches Ge–S"}, {"frequency_cm-1": 360, "symmetry": "A2", "area_percent_of_strongest": null, "kinetic_energy_and_motion": "S 71%, Ge 29%; stretches Ge–S"}, {"frequency_cm-1": 369, "symmetry": "A1", "area_percent_of_strongest": null, "kinetic_energy_and_motion": "S 75%, Ge 25%; stretches Ge–S"}, {"frequency_cm-1": 386, "symmetry": "B2", "area_percent_of_strongest": null, "kinetic_energy_and_motion": "S 73%, Ge 27%; stretches Ge–S"}], "optical_modes_by_where_symmetry_allows_them": {"Raman": "10A2", "Raman and infrared": "13A1 + 9B1 + 13B2"}, "mean_electronic_permittivity": 9.74}, "ground_state": {"method": "r²SCAN", "program": "dft", "energy_above_hull_meV_per_atom": 1, "magnetic_order": "none"}, "notes_on_the_results": {"notes": ["In r²SCAN the least direct gap is only 0.36 eV, under our limit of 0.7 eV, below which a response of third order depends strongly on the gap, and may not be converged. So the lines' areas are unsettled, and nothing that rests on them counts as a value.", "Its lines under 50 cm⁻¹ aren't counted among the strongest, in the shares or in the efficiencies. They lie close to the laser's own line, and their areas go nearly as the inverse square of an unsure frequency. As calculated, and in percent of the strongest line above 50 cm⁻¹, those areas are 3 at 33, 7 at 40, under 1 at 43 and under 1 at 48 cm⁻¹.", "By the unsettled areas, the line of largest area above 50 cm⁻¹, at 331 cm⁻¹ and of symmetry A1, has an efficiency of 32058 × 10⁻⁹ per cm and steradian, and 44% of the area of all the transverse lines above 50 cm⁻¹. Together, they have 72590 × 10⁻⁹ per cm and steradian.", "In the vibration at 331 cm⁻¹, with the largest move of an atom taken as 0.1 Å, the first-order changes of length include +0.04 to +0.11 Å for Ge–S (2.25 to 2.26 Å long), −0.04 to −0.02 Å for Cu–S (2.29 to 2.31 Å long) and −0.03 to −0.01 Å for Hg–S (2.55 to 2.59 Å long, and changing most at 2.55).", "With a least direct gap of only 0.36 eV in r²SCAN, the Raman strengths are rough, and in our test a gap of 1.2 eV gave ZnO the wrong strongest line. They grow fast as a gap narrows, so any error in the gap shows in them, and a laser of 2.33 eV that is near the real gap, or above it, gives other strengths, by resonance.", "Polar modes are given at their transverse frequencies, with only the Raman area that is scattered within about 15 cm⁻¹ of those. Their longitudinal and oblique waves scatter at other frequencies, up to 392 cm⁻¹, and are left out of the lines, the total and the shares."]}, "run_times": {"this_property": ["r²SCAN DFPT Γ-point phonons, permittivity and Born charges with their ground state (16 atoms, 120 k-points, further k-points of its own for the field's response): 5.7 min on 16 vCPUs (AMD EPYC).", "r²SCAN DFPT Raman tensors and χ⁽²⁾ with their ground state (16 atoms, 48 k-points, 8×8×8 k-mesh for the density and further k-points of its own for the field's response): 48 min on 16 vCPUs (AMD EPYC).", "Together these used 14 vCPU-hours."]}}